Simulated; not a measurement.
{"formula": "K2Cd2Si2O7", "space_group": "P-31m", "property": "band gap", "method": {"name": "HSE06, without phonons or spin–orbit coupling, but for the values that name the coupling", "program": "dft", "known_error": "In our tests on crystals other than halides to which it gave 4 to 6 eV, HSE06 missed 14 measured band gaps by 0.4 eV on average, nearly always too narrow, and 28 edges of absorption by as much, either way."}, "notes": ["HSE06's band edges were sought on its k-mesh, at points where the ground state's bands lie at or near their edges, and where its own levels pointed to a narrower gap. So a place that symmetry doesn't fix is usually taken from those bands, and is only rough.", "Coordinates of k are in the reciprocal axes of the conventional cell."], "structure": {"cell": {"a": 5.344, "c": 6.849}, "sites": [["K", "2c", "1/3", "2/3", 0], ["Cd", "2d", "1/3", "2/3", 0.5], ["Si", "2e", 0, 0, 0.2443], ["O", "1a", 0, 0, 0], ["O", "6k", 0.2959, 0, 0.3019]], "relaxed_in": "r²SCAN", "starting_structure": "a calculated one, made by putting other elements into a structure from the Materials Project or the Crystallography Open Database and relaxing it with the learned potential PET-OMat"}, "values": {"band_gap_eV": 4.4, "gap_type": "indirect", "valence_top_at": "near k = (0.65, −0.33, 0.49)", "conduction_bottom_at": "Γ", "least_direct_gap_eV": 4.78, "least_direct_gap_at": "Γ", "band_gap_with_spin_orbit_eV": 4.39}, "ground_state": {"method": "r²SCAN", "program": "dft", "energy_above_hull_meV_per_atom": 0, "band_gap_eV": 3.35, "magnetic_order": "none"}, "notes_on_the_results": {"notes": ["The gap with spin–orbit coupling is HSE06's, less the 0.01 eV that the coupling takes from the gap in r²SCAN on this structure."]}, "run_times": {"this_property": ["HSE06 single point with band energies (13 atoms, 48 k-points, bands at 2 k-points): 16 s on 16 vCPUs (AMD EPYC).", "r²SCAN+SOC single point with band energies (13 atoms, 81 k-points, with a search for the band edges over many further k-points): 11 s on 16 vCPUs (AMD EPYC).", "Together these used 7.2 vCPU-minutes.", "Of these, the runs added for a study of the band edges with spin–orbit coupling (methods run: r²SCAN+SOC) used 2.9 vCPU-minutes.", "A calculation may also rest on runs that weren't added for it."]}}